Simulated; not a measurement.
{"formula": "Li3YSe3", "space_group": "R-3", "property": "orbital make-up of the electronic states", "method": {"name": "r²SCAN, with Löwdin's projections of the states", "program": "our DFT code", "known_error": "In our tests on 61 crystals, our DFT code and VASP agreed within 0.05 eV on a centre and 1 point on a share nine times in ten, but another choice of orbitals often changes a share by 10 to 60% of itself, and typically moves a centre by 0.1 eV, or by 0.3 for an early metal's d and 0.7 for a metal's p."}, "notes": ["Our DFT code projects the states on free atoms' orbitals, made orthogonal by Löwdin's method, and our own script averages over energy, so counts and shares are approximate.", "A shell's centre is the mean energy of the middle 80% of its filled states, over all its element's atoms, and its marks are the means around their 10% and 90% points. Its count includes its share of the bonds, so a formally empty shell has one too.", "Energies are from the valence-band top, and states are counted down to −17 eV. A shell may have gaps between its marks, so its centre is a mean and needn't be a level. Weight in a distant band can pull a mark far out, and the centre too.", "The shares of the highest filled and the lowest empty state are means over any states that are degenerate with them. Those within 0.3 eV can differ, since a flatter band nearby can outweigh that state.", "The rest of the states lies in shells that aren't named, such as most elements' outer s, or in no orbital, as between the atoms. Most metals' empty p shells aren't projected on, so their neighbours' counts and shares take in part of that weight.", "The d shell of Y is wide enough to take in part of the neighbours' states, so its weight in the filled states can be too high.", "These states are calculated without spin–orbit coupling, which would split Se 4p.", "The remaining notes are on the crystal's structure and ground state.", "The gap in r²SCAN is typically 20 to 30% too narrow, by our tests."], "values": {"filled_shells": {"Y 4d": {"electrons_per_atom": 1.8, "centre_eV": null, "lower_mark_eV": null, "upper_mark_eV": -1.0}, "Se 4p": {"electrons_per_atom": 5.1, "centre_eV": -1.58, "lower_mark_eV": -2.8, "upper_mark_eV": -0.5}}, "shares_within_0.3_eV_of_the_valence_band_top_percent": {"Se 4p": 96, "Y 4d": 2, "the rest": 2}, "shares_within_0.3_eV_of_the_conduction_band_bottom_percent": {"Y 4d": 75, "Se 4p": 9, "the rest": 16}, "shares_of_the_highest_filled_state_percent": {"Se 4p": 99, "the rest": 1}, "shares_of_the_lowest_empty_state_percent": {"Y 4d": 76, "Se 4p": 7, "the rest": 17}}, "structure": {"cell": {"a": 7.294, "c": 20.163}, "sites": [["Li", "18f", 0.0091, 0.3069, 0.1212], ["Y", "6c", 0, 0, 0.3339], ["Se", "18f", 0.0042, 0.3635, 0.9171]], "relaxed_in": "r²SCAN", "starting_structure": "a calculated one from the Alexandria database"}, "ground_state": {"method": "r²SCAN", "program": "our DFT code", "energy_above_hull_meV_per_atom": 24, "magnetic_order": "none"}, "notes_on_the_results": {"notes": ["Part of Y 4d lies far down, among the s bands, which pull its lower mark down to −10.4 eV, and can pull its centre too, which comes out at −2.67 eV, so neither is given as a value."]}, "run_times": {"this_property": ["Our DFT code, r²SCAN single point with density of states (14 atoms, 4×4×4 k-mesh, 9×9×9 k-mesh for the density of states): 17 s on 16 vCPUs (AMD EPYC)."]}}